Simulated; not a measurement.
{"molecule": "RhMeF", "what": "The cross section and rate for the ionisation of fluoro(methyl)rhodium by electrons, with its polarisability, in the gas", "formula": "CH3FRh", "ligands": {"Me": "methyl"}, "about": "Each species is calculated as one molecule in vacuum, in its lowest form found. Molecules are chosen to fill series, and some have never been made.", "series": ["The ions of MMeF, in the gas", "The ions of RhFX, in the gas", "The ions of RhMeX, in the gas", "The ions of RhMe₂₋ₙFₙ, in the gas", "The ions of RhMeFₙ, in the gas"], "method": {"structure": "The lowest form found of the neutral, a doublet, from starts that the learned potential OrbMol-v2 proposed. It was relaxed in ωB97X-D3(BJ), in PySCF.", "cross_section": "The binary-encounter-Bethe (BEB) model of Kim and Rudd (Phys. Rev. A 50, 3954), a formula with no fitted constant, on the binding and kinetic energies of Hartree–Fock orbitals from PySCF 2.15.1. Those are in def2-TZVP. The level with the largest share (89%) of the orbital that ωB97X-D3(BJ)'s ion lacks is moved to ωB97M-V's vertical ionisation energy, as is any that lies above that, and the others keep Hartree–Fock's energies, which are often too deep. The rates depend strongly on those levels, so they're rougher than the peak. It's the total over all the ions that a collision gives, but leaves out excitation followed by autoionisation. Orbitals of like energies are listed together. Atoms beyond Ne have that basis uncontracted, and SBKJC core potentials, after Huo and Kim (Chem. Phys. Lett. 319, 576). Ionisation from those cores is left out.", "on_G₀W₀'s_levels": "The same sum, on ωB97X-D3(BJ)'s orbitals in that basis, with their binding energies from PySCF's G₀W₀ (density-fitted, by analytic continuation), and with no level moved. Each estimates a band of the photoelectron spectrum, without spin–orbit coupling, though beyond about 20 eV a real band often breaks up into satellites. Levels that DFT puts deeper than 40 eV only keep DFT's energies, and are marked so. A level's make-up is Löwdin's, in the free atoms' orbitals. Each spin has levels of its own, which only roughly stand for the ion's multiplets.", "dipole_and_polarisability": "ωB97M-V without its VV10 term, in PySCF, with all electrons in x2c-TZVPPall and diffuse functions. The polarisability is the electronic part alone, from the dipole in small static fields."}, "checks_against_measurements": ["On 1 measured peak cross section of a transition metal's compound, BEB on Hartree–Fock's levels is off by 0.30 Å² (2.0%), but that is too few to judge. BEB on G₀W₀'s levels is off by 9.7%.", "The rates, and the cross sections away from the peak, aren't checked.", "On 23 measured first photoelectron bands of transition metals' compounds (mostly closed shells), G₀W₀ is off by a mean of 0.25 eV (2.6%) and at most 0.7 eV, which passes the limit of 5% that was set beforehand. Their deeper levels aren't checked.", "On 16 measured polarisabilities (of hydrides, halides, three metallocenes and OsO4), ωB97M-V is off by a mean of 0.31 Å³ (3.6%), which passes the limit of 6% that was set beforehand, as do its trends. It had no case like this one, so this counts as unchecked."], "doubts": ["Some of these results are doubtful; see the notes after them."], "vertical_ionisation_energy_eV": {"ωB97M-V": 9.07, "PBE0-D3(BJ)": 8.97, "r²SCAN-D4": 8.81, "B2GP-PLYP-D3(BJ)": 9.19, "CCSD(T)": 9.05}, "Hartree–Fock_orbitals_[binding_eV,kinetic_eV,electrons]": [[10.7, 52.2, 1], [11.1, 75.8, 1], [11.4, 83.0, 1, "moved to the ionisation energy"], [11.8, 75.4, 2], [11.9, 83.9, 1], [12.2, 40.8, 1], [12.4, 70.5, 1], [13.4, 68.9, 1], [14.6, 64.0, 2], [15.1, 74.9, 3], [15.4, 65.5, 1], [15.7, 33.1, 2], [16.0, 42.2, 1], [16.3, 56.1, 1], [25.0, 33.9, 1], [25.5, 34.7, 1], [38.9, 105.8, 2], [63.6, 65.1, 3], [66.2, 64.9, 3], [101.3, 43.3, 1], [103.4, 43.1, 1], [305.5, 436.0, 2], [712.0, 1013.4, 2]], "BEB_cross_section_Å²": {"10 eV": 0.0386, "12 eV": 0.221, "15 eV": 0.994, "20 eV": 2.92, "30 eV": 5.75, "50 eV": 8.28, "70 eV": 9.06, "100 eV": 9.17, "200 eV": 7.81, "500 eV": 4.87, "1000 eV": 3.03}, "its_peak": {"eV": 88, "Å²": 9.21}, "BEB_rate_coefficient_for_Maxwellian_electrons_m³_per_s": {"kT = 2 eV": {"value": 1.7e-16, "with_the_methods'_highest_and_lowest_ionisation_energies": [1.6e-16, 1.8e-16]}, "kT = 3 eV": {"value": 1.5e-15, "with_the_methods'_highest_and_lowest_ionisation_energies": [1.4e-15, 1.5e-15]}, "kT = 5 eV": {"value": 1e-14, "with_the_methods'_highest_and_lowest_ionisation_energies": [1e-14, 1e-14]}, "kT = 10 eV": {"value": 5.7e-14, "with_the_methods'_highest_and_lowest_ionisation_energies": [5.7e-14, 5.8e-14]}}, "on_G₀W₀'s_levels": {"G₀W₀_levels_[binding_eV,kinetic_eV,electrons,make-up]": [[9.2, 80.2, 2, "78% Rh 4d"], [9.5, 73.7, 2, "78% Rh 4d"], [9.6, 83.1, 1, "73% Rh 4d, 25% F 2p"], [9.9, 65.9, 1, "65% Rh 4d"], [10.0, 72.5, 1, "91% Rh 4d"], [11.6, 47.1, 1, "53% C 2p, 30% Rh 4d"], [11.9, 56.6, 1, "48% Rh 4d, 36% C 2p"], [13.0, 73.3, 3, "72% F 2p"], [13.2, 75.9, 1, "74% F 2p, 26% Rh 4d"], [13.5, 79.7, 1, "78% F 2p"], [13.8, 76.3, 1, "68% F 2p, 20% Rh 4d"], [14.7, 28.7, 2, "56% C 2p, 32% H 1s"], [14.8, 31.5, 1, "50% C 2p, 31% H 1s"], [14.9, 36.0, 1, "45% C 2p, 27% H 1s"], [22.5, 35.3, 2, "53% C 2s, 40% H 1s"], [33.4, 107.3, 2, "94% F 2s"], [56.5, 65.3, 4, "99% Rh 4p", "DFT's"], [57.4, 65.2, 2, "100% Rh 4p", "DFT's"], [90.1, 43.8, 2, "98% Rh 4s", "DFT's"], [279.8, 435.6, 2, "99% C 1s", "DFT's"], [671.3, 1012.9, 2, "100% F 1s", "DFT's"]], "BEB_cross_section_Å²": {"10 eV": 0.131, "12 eV": 0.739, "15 eV": 2.01, "20 eV": 4.46, "30 eV": 7.7, "50 eV": 10.4, "70 eV": 11.2, "100 eV": 11.1, "200 eV": 9.28, "500 eV": 5.71, "1000 eV": 3.53}, "its_peak": {"eV": 82, "Å²": 11.2}, "BEB_rate_coefficient_for_Maxwellian_electrons_m³_per_s": {"kT = 2 eV": 3.7e-16, "kT = 3 eV": 2.8e-15, "kT = 5 eV": 1.7e-14, "kT = 10 eV": 8e-14}, "agreement": "Its first level, at 9.13 eV, is within 1% of ωB97M-V's vertical ionisation energy without its spin–orbit shift. Its peak is 22% above that on Hartree–Fock's levels, and its rate at kT = 3 eV is 89% above theirs."}, "in_ωB97M-V": {"dipole_moment_D": 4.02, "mean_polarisability_Å³": 7.25}, "atoms_in_ωB97X-D3(BJ)_Å": "Rh 0.000 0.000 0.000; C -0.863 0.235 -1.750; H -1.951 0.201 -1.659; H -0.522 -0.520 -2.463; H -0.547 1.237 -2.086; F -0.489 -1.726 0.595", "notes_on_the_results": {"doubts": ["In the reference determinant of B2GP-PLYP-D3(BJ), RhMeF⁺ at the neutral's structure is a mixture of spins (⟨S²⟩ is 2.19, against 2.00 for a pure triplet), which makes B2GP-PLYP-D3(BJ) less sure."]}, "run_times": ["ωB97X-D3(BJ) relaxations of a neutral species, with its vibrations, and its single points in four functionals and with spin–orbit coupling, and its ions at that structure, its Hartree–Fock orbitals and its dipole in small fields, in PySCF (6 atoms): 1,707 s on 4 vCPUs (Intel Xeon).", "ωB97X-D3(BJ) single points of a neutral and its cation, with the neutral's Hartree–Fock orbitals and G0W0 levels, in PySCF (6 atoms): 67 s on 4 vCPUs (AMD EPYC)."]}